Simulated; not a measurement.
{"formula": "Ag2In2GeSe6", "space_group": "Cc", "property": "an insulator's quasiparticle gap, with spin–orbit coupling", "method": {"name": "G₀W₀ with spin–orbit coupling, starting from the crystal as relaxed in r²SCAN+rVV10", "program": "dft", "run_in": "G₀W₀ with spin–orbit coupling", "as_run": ["G₀W₀ from r²SCAN, by the DFT code, on the structure that r²SCAN+rVV10 relaxed in the DFT code, with the screening's full dependence on frequency and without phonons. Each band edge is then moved as spin–orbit coupling moves it in r²SCAN."], "by_quantity": ["band gap, least direct gap: G₀W₀ from r²SCAN, plus r²SCAN's shift by spin–orbit coupling"], "in_general": "One step of many-body perturbation theory corrects the band edges, usually r²SCAN's. With elements beyond Ni, each then moves as spin–orbit coupling moves it in r²SCAN. Excitons and phonons are left out. On 23 heavy-atom crystals it missed measured gaps by 0.2 eV on average and 0.9 at worst, mostly too wide. Beyond those, CsF's was 0.8 too narrow. Copper's filled d levels make gaps about 1 eV too narrow, probably partly because our basis is incomplete. The DFT code calculates the quasiparticle levels, and r²SCAN's with and without the coupling. Our own scripts extrapolate the first in plane waves and k-points, interpolate them onto the crystal's denser bands, and add the coupling's effect.", "caveats": ["No parameter was fitted to measurement, but r²SCAN is G₀W₀'s usual start here because it came nearest to measured gaps in tests, which may have included this crystal."]}, "notes": ["G₀W₀ from r²SCAN, by the DFT code, on the structure that r²SCAN+rVV10 relaxed in the DFT code, with the screening's full dependence on frequency and without phonons. Each band edge is then moved as spin–orbit coupling moves it in r²SCAN."], "structure": {"cell": {"a": 12.758, "b": 7.512, "c": 12.707, "beta": 109.69}, "sites": [["Ag", "4a", 0, 0.0906, 0], ["Ag", "4a", 0.2044, 0.2883, 0.6659], ["In", "4a", 0.0231, 0.4051, 0.3102], ["In", "4a", 0.3406, 0.0632, 0.0084], ["Ge", "4a", 0.2747, 0.2364, 0.2502], ["Se", "4a", 0.0135, 0.2612, 0.4942], ["Se", "4a", 0.1953, 0.0082, 0.8072], ["Se", "4a", 0.1967, 0.2666, 0.0567], ["Se", "4a", 0.2305, 0.4863, 0.3374], ["Se", "4a", 0.3941, 0.2347, 0.6217], ["Se", "4a", 0.4674, 0.2455, 0.2949]], "relaxed_in": "r²SCAN+rVV10", "starting_structure": "a measured one from the Crystallography Open Database"}, "values": {"band_gap_by_G₀W₀_plus_r²SCAN's_shift_by_spin–orbit_coupling_in_eV": 1.49, "least_direct_gap_by_G₀W₀_plus_r²SCAN's_shift_by_spin–orbit_coupling_in_eV": 1.49, "excess_of_the_least_direct_gap_over_the_band_gap_by_G₀W₀_plus_r²SCAN's_shift_by_spin–orbit_coupling_in_eV": 0}, "notes_on_the_results": {"notes": ["Band gap in G₀W₀, with spin–orbit coupling: 1.49 eV, direct, at Γ. Without the coupling the band gap is 1.49 eV. The steps and the error that follow are of that gap.", "In r²SCAN without rVV10, G₀W₀'s two edge states lie 0.81 eV apart. With bare exact exchange in place of r²SCAN's exchange and correlation they would lie 7.0 eV apart, so screening takes back 5.5 eV. The quasiparticles' weights Z are 0.76 at the top and 0.79 at the bottom.", "Convergence: 24 k-points, with the screening and the empty bands cut off at 100 eV, give an unconverged 1.32 eV. Extrapolating the mesh, from 9 and 24 points, changes that by +0.04 eV. Extrapolating the basis, by runs with harder PAW files and cutoffs of up to 260 eV on a coarser mesh, and by a remainder that is fitted to higher cutoffs in small cells, changes it by +0.13 eV. The numerical error is about ±0.06 eV, mostly from the basis."], "on_the_method": {"caveats": ["The numerical error is about ±0.06 eV, mostly from the basis."], "uncertainty_of_the_calculation": {"band gap": "0.06 eV"}}}, "run_times": {"this_calculation": ["G₀W₀@r²SCAN quasiparticle energies with their ground state, 3 runs (22 atoms): from 47 s (4 k-points, 1,476 bands, 100 eV screening cutoff) to 2.0 min (2 k-points, 2,949 bands, 165 eV screening cutoff) on 16 vCPUs (Intel Xeon), summing to 4.3 min.", "G₀W₀@r²SCAN quasiparticle energies with their ground state, 2 runs (22 atoms, 2 k-points): 43 s (1,476 bands, 100 eV screening cutoff) and 1.9 min (1,591 bands, 105 eV screening cutoff) on 4 vCPUs (AMD EPYC).", "G₀W₀@r²SCAN quasiparticle energies with their ground state, 2 runs (22 atoms): 2.3 min (24 k-points, 1,476 bands, 100 eV screening cutoff) and 3.8 min (2 k-points, 5,647 bands, 260 eV screening cutoff) on 60 vCPUs (AMD EPYC).", "r²SCAN+rVV10 single point with band energies, 2 runs (22 atoms, 48 k-points): 18 s (bands at 5 k-points) and 27 s (bands at 3 k-points) on 16 vCPUs.", "r²SCAN single point (22 atoms, 18 k-points): 42 s on 4 vCPUs (AMD EPYC).", "r²SCAN single point (22 atoms, 75 k-points): 28 s on 16 vCPUs (AMD EPYC).", "r²SCAN single point with band energies, 2 runs (22 atoms, 48 k-points): 23 s (bands at 5 k-points) and 80 s (bands at 87 k-points) on 16 vCPUs (AMD EPYC).", "r²SCAN+SOC single point with band energies (22 atoms, 30 k-points, with a search for the band edges over many further k-points): 92 s on 16 vCPUs (AMD EPYC).", "Together these used 8.7 vCPU-hours."]}}